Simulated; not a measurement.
{"formula": "Pm2ScRhO6", "space_group": "P2_1/c", "property": "relaxed structure and formation energy", "method": {"name": "r²SCAN", "program": "our DFT code", "known_error": "On compounds of trivalent lanthanides with 4f in the core in our tests, it missed measured volumes by 1.5% and five formation enthalpies by 0.1 eV per atom on average. Its competing phases and elements may have used any of our builds. Put on one zero, their energies agreed within 0.13 meV per atom in nine of ten, but about one magnetic run in fifty ended in another state."}, "notes": ["A learned potential took the relaxation's first steps, and DFT finished it. No distortion of lower symmetry was looked for, except any that an order of spins or orbitals brings, so the crystal may be unstable against one.", "The hull is built from a list of measured and predicted phases of these elements, in the same method. Most of those were relaxed by a learned potential and then loosely by DFT, which in a few left the potential's cell as it was.", "The density takes Pm's mass number as 145.", "A label such as O1 counts that element's sites, in the structure's order.", "The formation energy is relative to double hcp Pm, hcp Sc (ferromagnetic in r²SCAN, unlike the real metal; the moments lower that metal by about 40 meV per Sc atom), fcc Rh and O₂ molecules.", "Our list of phases has no other structure of this formula, so none was compared.", "Pm is calculated as trivalent, with its 4f electrons held in the core, so their moment and levels are left out. Its PAW file is pslibrary's, regenerated with an added f projector that was set by agreement with VASP.", "Holding 4f in the core leaves false steps in formation energy from one lanthanide to the next. In our tests against measurement, and relative to La₂O₃, the sesquioxides in plain r²SCAN are bound too weakly by 0.4 eV for each Pr, 0.25 for Nd and 0.1 for Sm, and too strongly by up to 0.1 for Tb to Er and 0.2 for Tm. Gd's and Lu's, with 4f in the valence, are 0.15 and 0.2 too weak on that scale. The steps are smaller in alloys. The energy above the hull mostly cancels these steps. A frozen 4f shell overstates the lanthanides' contraction. In our r²SCAN tests against measured cells, insulators' volumes were typically 2% too large with Pr or Nd and 1 to 2% too small with Dy to Tm, against 0.5% too large with Y, La or Lu.", "Promethium has no stable isotope, so this crystal is radioactive.", "The gap in r²SCAN is usually too narrow, but the 4f levels that are left out, above all Pr's and Tb's, can really lie inside a wide gap, and make the real one narrower still."], "values": {"formation_energy_eV_per_atom": -3.092, "energy_above_hull_meV_per_atom": 2, "band_gap_eV": 2.1, "gap_is_direct": false, "least_direct_gap_eV": 2.17, "density_g_per_cm3": 7.17, "volume_Å3_per_atom": 12.37, "magnetic_order_without_4f_moments": "none", "dimensions_of_bonding": 3, "is_polar": false, "nearest_neighbours_Å": {"Rh–O": 2.05, "Sc–O": 2.07, "Pm–O": 2.33}, "neighbours": {"Pm": "8 O at 2.33 to 2.80 Å [1 more O at 3.26 Å]", "Sc": "6 O (2 at 2.07 and 4 at 2.08 Å) [ScO₆ octahedron]", "Rh": "6 O (2 at 2.05 and 4 at 2.06 Å) [RhO₆ octahedron]", "O1": "1 Rh at 2.05 Å, 1 Sc at 2.07 Å (Rh–O–Sc 145°) and 2 Pm at 2.33 and 2.40 Å", "O2": "1 Rh at 2.06 Å, 1 Sc at 2.08 Å (Rh–O–Sc 147°) and 3 Pm (1 at 2.37, 1 at 2.58 and 1 at 2.80 Å)", "O3": "1 Rh at 2.06 Å, 1 Sc at 2.08 Å (Rh–O–Sc 146°) and 3 Pm (1 at 2.38, 1 at 2.58 and 1 at 2.74 Å)"}, "shortest_distances_of_other_pairs_Å": {"Pm–Rh": 3.18, "Pm–Sc": 3.19, "Pm–Pm": 3.83, "Sc–Rh": 3.93}, "lowest_mixture_of_other_formulas": [{"formula": "PmRhO3", "space_group": "Pnma", "share_of_atoms": 0.5, "formation_energy_eV_per_atom": -2.381, "structure_is_by_analogy": true}, {"formula": "PmScO3", "space_group": "Pnma", "share_of_atoms": 0.5, "formation_energy_eV_per_atom": -3.807, "structure_is_by_analogy": true}], "energy_above_that_mixture_meV_per_atom": 2}, "structure": {"cell": {"a": 5.464, "b": 5.761, "c": 9.496, "beta": 124.18}, "sites": [["Pm", "4e", 0.2695, 0.0648, 0.7506], ["Sc", "2a", 0, 0, 0], ["Rh", "2d", 0.5, 0, 0.5], ["O", "4e", 0.1458, 0.0363, 0.2527], ["O", "4e", 0.2517, 0.7003, 0.0546], ["O", "4e", 0.3605, 0.2001, 0.0534]], "relaxed_in": "r²SCAN", "before_relaxation": {"source": "a calculated one from the Alexandria database", "space_group": "P2_1/c", "cell": {"a": 5.503, "b": 5.819, "c": 9.551, "beta": 124.05}, "sites": [["Pm", "4e", 0.271, 0.0663, 0.7507], ["Sc", "2a", 0, 0, 0], ["Rh", "2d", 0.5, 0, 0.5], ["O", "4e", 0.1405, 0.0402, 0.2525], ["O", "4e", 0.2524, 0.7006, 0.0572], ["O", "4e", 0.3628, 0.1983, 0.0551]]}}, "notes_on_the_results": {"notes": ["Through its 8 O, Pm shares faces with 1 Sc and 1 Rh, edges with 4 Pm, 2 Sc and 2 Rh, and corners with 6 Pm, 1 Sc and 1 Rh. Through its 6 O, Sc shares faces with 2 Pm, edges with 4 Pm, and corners with 2 Pm and 6 Rh. Through its 6 O, Rh shares faces with 2 Pm, edges with 4 Pm, and corners with 2 Pm and 6 Sc.", "No moments survive from a start with parallel spins.", "The band gap is indirect, from the zone-boundary point k = (0.5, 0, 0) to Γ. The least direct gap lies at Γ. Here k is in the reciprocal axes of the conventional cell."]}, "run_times": {"relaxation_and_ground_state": ["The learned potential PET-OMat, first guess at the structure, which DFT may not use (20 atoms): 9 s on 4 vCPUs (AMD EPYC).", "Our DFT code, r²SCAN single point (20 atoms, 36 k-points, spin-polarised): 31 s on 4 vCPUs (Intel Xeon).", "Our DFT code, r²SCAN single point (20 atoms, 160 k-points): 10 s on 16 vCPUs (Intel Xeon).", "Our DFT code, r²SCAN relaxation (20 atoms, 36 k-points, 5 steps): 5 s on 16 vCPUs (AMD EPYC).", "Our DFT code, r²SCAN single point with band energies, 2 runs (20 atoms, 36 k-points): 5 s (bands at 47 k-points) and 10 s (bands at 91 k-points) on 16 vCPUs.", "Our DFT code, r²SCAN single point with band energies (20 atoms, 36 k-points, bands at 17 k-points): 31 s on 4 vCPUs (Intel Xeon).", "Together these used 13 vCPU-minutes."]}}